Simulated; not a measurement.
{"property": "formation energy and charge levels of a defect in a 2D semiconductor or insulator", "host": "monolayer MoS₂ (2H) under 4% biaxial tension", "formula": "MoS2", "defect": "an interstitial of S inside the layer", "symbol": "S_i", "series": ["Interstitials in monolayer MoS₂ under 4% biaxial tension, with what is put in changing", "S_i in monolayer MoS₂, with the biaxial strain changing"], "method": "Plane-wave PAW DFT in our DFT code, on a free-standing monolayer that repeats only in its plane, with no symmetry and no vibrations. r²SCAN+rVV10 made 115 rough relaxations in a cell of 48 sites at one k-point, from different sites, remade bonds, random moves and net spins, and from the lowest neutral shapes among 120 relaxations in the learned potential PET-MAD and in another. r²SCAN+rVV10 relaxed the lowest few at each charge in the main cell of 108 sites at Γ, and HSE06, which has no dispersion here, relaxed the lowest few of those, and each charge's shape at the next. r²SCAN+rVV10 also tried HSE06's lowest. rev-vdW-DF2 relaxed only r²SCAN+rVV10's lowest, or failing that HSE06's. Each of these three functionals has its own lattice, which is strained and held. Forces were brought under 0.025 eV/Å. The charges from −2 to +2 were tried. The screened hybrid is a single point on HSE06's structure. It is r²SCAN with a share of exact exchange that follows the sheet's calculated screening, from 5% at short range to 100% at long range. Spin–orbit coupling is only in the values that name it, which are single points with any moment along the normal. Each listed charge's lowest state in the main cell was tested by our DFT code's search for lower electronic states. A charged cell is corrected to a lone defect by our own form of the dielectric-slab correction (after Komsa and others, Phys. Rev. X 4, 031044), with r²SCAN+rVV10's static polarisabilities and the far atoms' potentials.", "lab_check_and_known_error": "This kind missed its lab check for levels, sites and ionisation energies, and passed it for the type of doping. The levels were measured by tunnelling in Mo and W dichalcogenides on substrates, while these sheets are free, and are themselves uncertain by 0.1 to 0.35 eV. With spin–orbit shifts added, HSE06's one-electron levels missed 21 measured depths by 0.30 eV on average (14% of the gap, against a mark of 10%), mostly by being shallower, and ordered 87% of clearly different pairs rightly. Its charge transition levels missed 12 by 0.29 eV (15%), the screened hybrid's by 0.27 (14%), and both ordered only 55% rightly. HSE06 had the measured type of doping in 24 of 26 cases, and the site, shape or spin in 10 of 14, some of them measured on thicker crystals, and two hosts' ionisation energies missed by 3% on average. Before doubtful measurements were set aside those were 25 of 29, 10 of 15 and, for three hosts, 6%. No formation energy was checked against a measurement. In r²SCAN+rVV10, and mostly in Mo and W dichalcogenides, a cell about twice as large moved formation energies and levels by 0.02 eV on average (under 1% of the mean energy or gap), though a shallow carrier's can move by 0.2. In that functional VASP repeated 49 formation energies to 0.02 eV on average (0.7% of their mean size), and 99 levels to under 0.01 eV (0.3% of the gap). In 59 cases from across this kind, a search with three times the starts found an HSE06 state that was over 0.1 eV lower (4% of a typical gap) at 10 of 195 charges, by up to 0.85 eV, though at none in a Mo or W dichalcogenide.", "definitions": "A defect counts as named while its guests stay near their sites and no other atom leaves its own by most of a bond. Other defects of the same atoms, such as swaps, weren't searched in full. Charge transition levels are thermodynamic, between the lowest shapes and spins found at each charge, and include the weakly screened energy of charging a sheet in vacuum. Of the band gaps, only the screened hybrid's and G₀W₀'s have that energy too, so a level just beyond another method's edge (a negative depth) can be inside a free sheet's gap. The screened hybrid's depths can be a few tenths of an eV too large, as its gap is mostly wider than G₀W₀'s and lacks spin–orbit coupling. A substrate or a dielectric would narrow the gap, and make donors and acceptors shallower. A carrier spreads over the cell if its mean weight on the outer half of the atoms is over 60% of that on all. A charge that is only such a carrier isn't counted, and a method that doesn't hold a charge has no value for its levels. A defect that is positive at mid-gap acts as a donor, and one that is negative as an acceptor, while a neutral one may still be a deep trap. There two charges are given where a level lies within 0.1 eV, and a neutral defect's spread carrier counts as given up. The screening length is 2π times the in-plane polarisability. One-electron levels are Kohn–Sham eigenvalues above that method's valence band, aligned by the far atoms with no charge correction. They're among the ten bands on either side of the last filled one, less those that spread over the cell. Without spin or spin–orbit coupling each holds two electrons. HSE06's solid reservoirs have r²SCAN+rVV10's cells, which are scaled to its own minimum unless they hold layers, chains or molecules. In a limit that is rich in one of the host's elements, the monolayer sets the other's, and no further compound is considered. A method in which the monolayer is unstable against its elements has no such limits. Heights count from the bent sheet, and nearest atoms are in Å from the defect's middle, with z along the normal. Moments are Hirshfeld's. A small v is a vacancy.", "notes": ["In HSE06 and r²SCAN+rVV10 neutral S_i is metastable, since the same atoms are lower as another defect, which is described at the end. No barrier between them was calculated, and no other neutral value is of that form.", "S_i(-1) is counted, in r²SCAN+rVV10 and the runs that start from it, with another shape. There: One S lies in the sheet's middle plane, in a hollow, with 3 Mo at 2.15 and 2.39 (×2) Å and 2 S at 2.34 Å. Of the host's atoms, these have drawn together: Mo–Mo from 3.30 to 2.84 Å (×2). Of the host's atoms, these have drawn apart: Mo–S from 2.44 to 4.01 Å and Mo–S from 2.44 to 4.02 Å.", "S_i(-1) has another spin within 0.05 eV in HSE06, so its spin is undecided.", "S_i(-1) has opposed moments in HSE06, which favours them, so it may be a broken-symmetry stand-in for the true spin state. Its largest moment is 0.9 μB there, and 0.3 in r²SCAN+rVV10.", "In HSE06 the level to the charge +2 lies well inside the valence band, and isn't listed.", "In HSE06 the level to the charge -2 lies well inside the conduction band, and isn't listed.", "This interstitial is highly metastable, and pushes one of the host's atoms off its site at only some charges. Each form is the lowest that stayed inside the sheet, so its levels and its stable and mid-gap charges may join different centres, and depend on which forms count."], "host_values": {"lattice_constants_Å": {"HSE06": [3.276], "r²SCAN+rVV10": [3.299], "rev-vdW-DF2": [3.297]}, "bonds_in_HSE06_Å": {"Mo–S": [2.42]}, "band_gap_eV": {"HSE06": 1.29, "screened hybrid": 1.76, "r²SCAN+rVV10": 0.88, "rev-vdW-DF2": 0.9, "r²SCAN+rVV10 with spin–orbit coupling": 0.88}, "valence_band_from_the_vacuum_eV": {"HSE06": -6.16, "screened hybrid": -6.36, "r²SCAN+rVV10": -5.9, "rev-vdW-DF2": -5.94, "r²SCAN+rVV10 with spin–orbit coupling": -5.9}, "static_screening_length_in_r²SCAN+rVV10_Å": 46.4, "formation_energy_eV_per_formula_unit": {"HSE06": -2.77, "r²SCAN+rVV10": -2.63, "rev-vdW-DF2": -2.54}}, "formation_energy_when_neutral_eV": {"caution": "Some of these results are doubtful; see the notes after them.", "from α-S": {"HSE06": 4.54, "r²SCAN+rVV10": 4.35, "rev-vdW-DF2": 4.13}, "Mo-rich": {"HSE06": 5.93, "r²SCAN+rVV10": 5.67, "rev-vdW-DF2": 5.4}, "S-rich": {"HSE06": 4.54, "r²SCAN+rVV10": 4.35, "rev-vdW-DF2": 4.13}, "notes_on_the_results": {"caution": ["At the charge 0 the same atoms were 3.5 eV lower as another defect, in HSE06, which isn't counted."]}}, "energy_released_as_the_free_neutral_atom_joins_the_sheet_eV": {"HSE06": -1.71, "r²SCAN+rVV10": -1.28, "rev-vdW-DF2": -0.98}, "charge_with_the_Fermi_level_at_mid_gap": {"HSE06": "0", "screened hybrid": "0", "r²SCAN+rVV10": "0", "rev-vdW-DF2": "0"}, "charges_stable_within_the_gap": {"HSE06": [1, 0], "screened hybrid": [1, 0]}, "charge_transition_levels": [{"transition": "(+1/0)", "caution": "Some of these results are doubtful; see the notes after them.", "from_the_vacuum_eV": {"HSE06": -5.9, "screened hybrid": -5.9, "r²SCAN+rVV10": -5.94, "rev-vdW-DF2": -6.03, "r²SCAN+rVV10 with spin–orbit coupling": -5.94}, "above_the_valence_band_eV": {"HSE06": 0.25, "screened hybrid": 0.47, "r²SCAN+rVV10": -0.04, "rev-vdW-DF2": -0.09, "r²SCAN+rVV10 with spin–orbit coupling": -0.04}, "below_the_conduction_band_eV": {"HSE06": 1.03, "screened hybrid": 1.29, "r²SCAN+rVV10": 0.92, "rev-vdW-DF2": 1.0, "r²SCAN+rVV10 with spin–orbit coupling": 0.91}, "notes_on_the_results": {"caution": ["At the charge 0 the same atoms were 3.5 eV lower as another defect, in HSE06, which isn't counted."]}}, {"transition": "(0/-1)", "caution": "Some of these results are doubtful; see the notes after them.", "from_the_vacuum_eV": {"HSE06": -4.73, "screened hybrid": -4.55, "r²SCAN+rVV10": -4.59, "rev-vdW-DF2": -4.55, "r²SCAN+rVV10 with spin–orbit coupling": -4.6}, "above_the_valence_band_eV": {"HSE06": 1.42, "screened hybrid": 1.81, "r²SCAN+rVV10": 1.31, "rev-vdW-DF2": 1.39, "r²SCAN+rVV10 with spin–orbit coupling": 1.3}, "below_the_conduction_band_eV": {"HSE06": -0.14, "screened hybrid": -0.05, "r²SCAN+rVV10": -0.43, "rev-vdW-DF2": -0.49, "r²SCAN+rVV10 with spin–orbit coupling": -0.43}, "notes_on_the_results": {"caution": ["At the charge -1, r²SCAN+rVV10 has another shape or spin than HSE06, and rev-vdW-DF2 starts from that. At the charge -1 the carrier is lower when spread over the cell in r²SCAN+rVV10, where a higher state that holds it is counted. At the charge 0 the same atoms were 3.5 eV lower as another defect, in HSE06, which isn't counted. At the charge -1 the same atoms were 2.6 eV lower as another defect, in r²SCAN+rVV10's rough search, which isn't counted."]}}], "agreement_of_the_methods": "HSE06, r²SCAN+rVV10 and rev-vdW-DF2 agree on the sign of the formation energy from the elements, and span 0.41 eV, or 9% of the largest. HSE06, screened hybrid, r²SCAN+rVV10 and rev-vdW-DF2 agree on its charge at mid-gap. From the vacuum, the 4 functionals' (+1/0) levels span 0.13 eV, or 10% of HSE06's gap. From the vacuum, the 4 functionals' (0/-1) levels span 0.18 eV, or 14% of HSE06's gap.", "states": [{"charge": 1, "method": "HSE06", "net_spin_μB": 1, "structure": "One S lies 0.45 Å from the sheet's middle plane, in a hollow, with 3 Mo at 2.24 Å and 3 S at 2.46 Å.", "largest_moments_μB": ["S 0.32", "S 0.16", "S 0.16", "S 0.16"], "Bader_charges_e": ["S -0.41"], "one_electron_levels_in_the_gap_eV": {"HSE06": ["0.04: up, filled, 72% on S, 28% on Mo", "1.28: down, empty, 78% on S, 22% on Mo"], "r²SCAN+rVV10 with spin–orbit coupling": ["0.01: filled", "0.73: empty"]}, "charge_correction_eV": 0.72, "nearest_atoms": ["S 0.00 0.00 0.57", "Mo 0.00 2.20 0.17", "Mo 1.90 -1.10 0.17", "Mo -1.90 -1.10 0.17", "S 1.90 1.10 1.68", "S 0.00 -2.20 1.68", "S -1.90 1.10 1.68", "S 1.70 0.98 -1.33", "S 0.00 -1.97 -1.33", "S -1.70 0.98 -1.33"], "next_states_found": [{"higher_by_eV": {"HSE06": 0.12}, "net_spin_μB": 1, "structure": "One Mo lies in the sheet's middle plane, in a hollow, with 7 S at 2.42 (×2), 2.44 (×2), 2.58 (×2) and 2.60 Å and 2 Mo at 2.54 Å. One S lies 1.17 Å sideways from a site of Mo, with 2 S at 2.17 Å and 3 Mo at 2.40 (×2) and 2.60 Å. From it, that site's other neighbours are 4 S at 3.31 Å."}]}, {"charge": 0, "method": "HSE06", "net_spin_μB": 0, "structure": "One S lies 0.94 Å from the sheet's middle plane, in a hollow, with 3 Mo at 2.30 Å and 3 S at 2.41 Å. The sheet bends by 0.2 Å across the cell.", "Bader_charges_e": ["S -0.46"], "one_electron_levels_in_the_gap_eV": {"HSE06": ["0.10: filled, 55% on S, 45% on Mo"], "r²SCAN+rVV10 with spin–orbit coupling": ["0.07 (×2): filled"]}, "nearest_atoms": ["S 0.00 0.00 1.15", "Mo 1.87 -1.08 0.35", "Mo -1.87 -1.08 0.35", "Mo 0.00 2.16 0.35", "S 0.00 -2.33 1.78", "S -2.02 1.16 1.77", "S 2.02 1.16 1.78", "S 1.65 0.95 -1.17", "S 0.00 -1.90 -1.17", "S -1.65 0.95 -1.17"], "next_states_found": [{"higher_by_eV": {"HSE06": 0.11}, "net_spin_μB": 0, "structure": "One Mo lies in the sheet's middle plane, in a hollow, with 7 S at 2.42 (×4) and 2.59 (×3) Å and 2 Mo at 2.54 Å. One S lies 1.18 Å sideways from a site of Mo, with 2 S at 2.21 Å and 3 Mo at 2.40 (×2) and 2.60 Å. From it, that site's other neighbours are 4 S at 3.30 Å. Its moments are opposed (a broken-symmetry state), so this isn't a true gap between multiplets."}, {"higher_by_eV": {"HSE06": 0.16}, "net_spin_μB": 2, "structure": "One Mo lies in the sheet's middle plane, in a hollow, with 7 S at 2.42 (×4) and 2.59 (×3) Å and 2 Mo at 2.54 Å. One S lies 1.18 Å sideways from a site of Mo, with 2 S at 2.20 Å and 3 Mo at 2.40 (×2) and 2.60 Å. From it, that site's other neighbours are 4 S at 3.30 Å."}]}, {"charge": -1, "method": "HSE06", "net_spin_μB": 1, "structure": "One Mo lies 0.26 Å along the normal and 1.21 Å sideways from a site of Mo, with 7 S at 2.40 (×3), 2.45 (×2), 2.69 and 3.08 Å and 4 Mo at 2.63 (×2) and 3.65 (×2) Å. From it, that site's other neighbours are 2 S at 3.97 and 4.32 Å. One S lies 0.13 Å along the normal and 1.19 Å sideways from a site of Mo, with 2 S at 2.08 and 2.45 Å and 3 Mo at 2.41 Å.", "largest_moments_μB": ["Mo 0.86", "Mo 0.75", "Mo -0.74", "Mo -0.09", "Mo -0.08", "S 0.06"], "Bader_charges_e": ["Mo +1.24", "S -0.31"], "one_electron_levels_in_the_gap_eV": {"HSE06": ["0.08: up, filled, 56% on Mo, 44% on S", "0.31: up, filled, 61% on Mo, 39% on S", "0.30: down, filled, 58% on Mo, 42% on S"], "r²SCAN+rVV10 with spin–orbit coupling": ["0.06: filled", "0.09: filled", "0.13: filled", "0.20: filled", "0.63: empty"]}, "charge_correction_eV": 0.67, "nearest_atoms": ["Mo -1.04 0.60 0.33", "S 1.04 -0.60 0.20", "S 2.13 -1.23 1.86", "S -1.98 -1.15 1.67", "S 0.01 2.30 1.67", "Mo 1.86 -2.86 0.03", "Mo 3.41 -0.18 0.03", "S -1.80 -0.98 -1.38", "S 2.20 -1.27 -1.84", "S -0.04 2.05 -1.37", "Mo -3.54 -0.18 0.04", "Mo -1.62 3.16 0.04", "S -3.13 1.81 1.51", "S -3.24 1.87 -1.41", "Mo 1.65 3.05 0.04", "Mo -1.81 -2.95 0.05", "S 0.03 -3.73 1.49", "S 3.25 1.85 1.49", "S 0.02 -3.71 -1.43", "S 3.22 1.84 -1.43"], "next_states_found": [{"higher_by_eV": {"HSE06": 0.04}, "net_spin_μB": 3, "structure": "One Mo lies 0.26 Å along the normal and 1.21 Å sideways from a site of Mo, with 7 S at 2.41 (×3), 2.44 (×2), 2.67 and 3.07 Å and 4 Mo at 2.63 (×2) and 3.67 (×2) Å. From it, that site's other neighbours are 2 S at 3.97 and 4.27 Å. One S lies 0.14 Å along the normal and 1.20 Å sideways from a site of Mo, with 2 S at 2.10 and 2.39 Å and 3 Mo at 2.40 Å."}, {"higher_by_eV": {"HSE06": 0.16}, "net_spin_μB": 1, "structure": "One S lies in the sheet's middle plane, in a hollow, with 3 Mo at 2.16 and 2.37 (×2) Å and 2 S at 2.30 Å. Of the host's atoms, these have drawn together: Mo–Mo from 3.28 to 2.83 Å (×2). Of the host's atoms, these have drawn apart: Mo–S from 2.42 to 3.97 Å (×2)."}]}], "lowest_neutral_shapes_of_the_search": [{"method": "r²SCAN+rVV10, roughly, in the small cell", "above_the_lowest_eV": 0.0, "net_spin_μB": 0, "structure": "One S lies 0.95 Å from the sheet's middle plane, in a hollow, with 3 Mo at 2.31 Å and 3 S at 2.41 Å."}, {"method": "r²SCAN+rVV10, roughly, in the small cell", "above_the_lowest_eV": 0.41, "net_spin_μB": 0, "structure": "One Mo lies in the sheet's middle plane, in a hollow, with 7 S at 2.44 (×4), 2.53 and 2.62 (×2) Å and 4 Mo at 2.53 (×2) and 3.70 (×2) Å. One S lies 1.11 Å sideways from a site of Mo, with 2 S at 2.22 and 2.25 Å and 3 Mo at 2.42 (×2) and 2.53 Å. From it, that site's other neighbours are 4 S at 3.25 (×2) and 3.27 (×2) Å."}, {"method": "r²SCAN+rVV10, roughly, in the small cell", "above_the_lowest_eV": 0.54, "net_spin_μB": 2, "structure": "One Mo lies 0.18 Å along the normal and 1.19 Å sideways from a site of Mo, with 7 S at 2.35, 2.41 (×2), 2.46 (×2), 2.76 and 3.07 Å and 4 Mo at 2.62 (×2) and 3.60 (×2) Å. From it, that site's other neighbours are 2 S at 3.96 and 4.10 Å. One S lies 0.05 Å along the normal and 1.16 Å sideways from a site of Mo, with 2 S at 2.19 and 2.26 Å and 3 Mo at 2.35 and 2.40 (×2) Å."}, {"method": "r²SCAN+rVV10, roughly, in the small cell", "above_the_lowest_eV": 0.73, "net_spin_μB": 0, "structure": "One Mo lies 1.33 Å along the normal from a site of Mo, with 4 S at 2.07 and 2.29 (×3) Å and 6 Mo at 3.65 Å. From it, that site's other neighbours are 3 S at 3.64 Å. One S lies 0.74 Å along the normal from a site of Mo, with 1 Mo at 2.07 Å and 3 S at 2.33 (×2) and 2.35 Å."}], "the_same_neutral_atoms_as_another_defect": {"lower_by_eV": {"HSE06": 3.46, "r²SCAN+rVV10": 3.38}, "method": "HSE06", "net_spin_μB": 0, "structure": "One S lies 1.88 Å beyond the sheet's outer plane of atoms, in line with a site of S along the normal, with 1 S at 1.93 Å."}, "run_times": ["r²SCAN+rVV10 single point in our DFT code (48 atoms): 20 s on 4 vCPUs (AMD EPYC).", "r²SCAN+rVV10 rough relaxations of the search, up to eight in turn, in our DFT code, 24 runs (49 atoms): 43 to 1,512 s each on 4 vCPUs (AMD EPYC, Intel Xeon).", "relaxations with a learned potential, and not DFT (49 atoms): 7 s on one shared H100.", "relaxations with the learned potential PET-MAD, and not DFT (49 atoms): 143 s on 16 vCPUs (AMD EPYC).", "r²SCAN+rVV10 single point in our DFT code, 7 runs (108 to 109 atoms): 23 to 96 s each on 16 vCPUs (AMD EPYC, Intel Xeon).", "r²SCAN+rVV10 relaxation in our DFT code, 17 runs (109 atoms): 67 to 484 s each on 16 vCPUs (AMD EPYC, AMD EPYC 9755, Intel Xeon, Intel Xeon 6975P-C).", "HSE06 single point in our DFT code (108 atoms): 11 s on one H200.", "HSE06 relaxation in our DFT code, 18 runs (109 atoms): 10 to 30 s each on one H100.", "HSE06 relaxation in our DFT code, 5 runs (109 atoms): 148 to 1,395 s each on 16 vCPUs (AMD EPYC, Intel Xeon).", "r²SCAN+rVV10 search for a lower electronic state in our DFT code, 7 runs (109 atoms): 164 to 1,139 s each on 16 vCPUs (AMD EPYC, Intel Xeon).", "HSE06 search for a lower electronic state in our DFT code, 7 runs (109 atoms): 32 to 95 s each on one H100.", "screened hybrid single point in our DFT code (108 atoms): 22 s on one H200.", "screened hybrid single point with a search for a lower electronic state in our DFT code, 5 runs (109 atoms): 33 to 78 s each on one H100.", "rev-vdW-DF2 single point in our DFT code (108 atoms): 31 s on 16 vCPUs (AMD EPYC).", "rev-vdW-DF2 relaxation with a search for a lower electronic state in our DFT code, 5 runs (109 atoms): 44 to 157 s each on 16 vCPUs (AMD EPYC).", "r²SCAN+rVV10 spin–orbit single point in our DFT code (108 atoms): 16 s on one H200.", "r²SCAN+rVV10 spin–orbit single point with a search for a lower electronic state in our DFT code, 5 runs (109 atoms): 18 to 33 s each on one H100."]}